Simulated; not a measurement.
{"material": "amorphous Tb₂O₃ on 4H-SiC", "family": "amorphous insulators on GaN and silicon carbide", "design": {"channel": "4H-SiC", "host": "Tb", "guest": null, "share": 0.1, "nitrogen": 0}, "what": "one periodic stack of partly crystallised Tb₂O₃ and 4H-SiC(0001), with two interfaces", "formula": "Tb36C120H24O66Si120", "method": "Quenched from the melt with the learned potential PET-MAD, and partly relaxed in r²SCAN (our DFT code) with the channel's inner planes held. The barriers use this stack's line-up, HSE06 edges for the channel, and dielectric-dependent PBE0 edges for the vibrating glass. The channel is two mirrored halves, whose backs are capped with hydrogen and face each other across a gap.", "check_against_measurements": {"summary": "Barriers for holes were compared with 18 photoemission values from three groups, mostly of simple oxides on GaN. A change of insulator within one group's values was 0.63 eV off, against 1.03 eV for predicting no change, but among the metal oxides alone it was hardly better than predicting no change. Barriers for electrons failed the same check (1.6 eV off, no better than no change), and oxynitrides, the interface's own dipole and the other properties are unchecked.", "properties": {"barrier for holes": {"bar": "missed, with an error in a change of 0.63 eV, where 0.5 was allowed and predicting no change gives 1.03", "least_change_taken_as_resolved": "0.65 eV"}}, "failed": {"barrier for electrons": "an error in a change of 1.63 eV, against a bar of 0.50 and 1.60 for predicting no change"}}, "known_limit": "Against 12 measured cases on GaN and SiC, ten of this method's conduction edges were within about 0.8 eV, as often high as low. MgO's was about 3 eV too low, and that of an oxide of Al and Ti 1.5 eV too high. So a change in the barrier for electrons between insulators was no better than predicting none. Where our DFT code holds a lanthanide's 4f shell in the core, it uses pslibrary's PAW files with an added f projector. That projector was set by agreement with VASP, so a repeat in VASP isn't wholly independent.", "caveats": ["The learned potential treated Tb as Y. DFT has Tb with its 4f shell in the core, so the edges leave out any 4f levels.", "By our own rule, a cell is partly crystallised if its cations' strongest Bragg peak is over half a perfect crystal's. Glassy ones have 0.15 to 0.4 of it, and some lie between.", "The hybrid's gaps of these glasses can miss those of real films by about 2 eV either way. Silica's is 9.9 eV against a measured 8.9 (Afanas'ev and Stesmans, 2000), and MgO's barriers on GaN are 2.3 eV for holes and 0.1 for electrons, against a measured 1.2 and 2.8 (Supardan and colleagues, 2019)."], "caution": "Some of these results are doubtful; see the notes after them.", "quench_ps": 13.8, "partly_crystallised": true, "strongest_bragg_peak_of_the_cations": 0.508, "barriers_ev": {"electrons": 0.186, "holes": 1.837}, "r2scan_gap_at_one_k_point_ev": 1.942, "largest_force_left_ev_angstrom": 0.051, "structure_from_learned_potential": {"lattice_angstrom": [[9.228, 5.328, 0.0], [-9.228, 5.328, 0.0], [0.0, 0.0, 45.384]], "sites_fractional": [["Si", 0.999, 0.4999, 0.6051], ["Si", 0.1669, 0.8346, 0.6035], ["Si", 0.9929, 0.9972, 0.6064], ["Si", 0.1682, 0.3397, 0.6043], ["Si", 0.3326, 0.6716, 0.6039], ["Si", 0.3326, 0.1674, 0.5963], ["Si", 0.4978, 0.501, 0.6044], ["Si", 0.6617, 0.8329, 0.6039], ["Si", 0.5064, 0.0046, 0.6042], ["Si", 0.6682, 0.3334, 0.6054], ["Si", 0.827, 0.6654, 0.6038], ["Si", 0.8351, 0.1673, 0.6054], ["C", 0.1647, 0.6676, 0.5899], ["C", 0.3353, 0.0013, 0.5901], ["C", 0.1636, 0.1664, 0.5915], ["C", 0.3339, 0.5034, 0.5901], ["C", 0.4982, 0.8361, 0.5895], ["C", 0.501, 0.3345, 0.5905], ["C", 0.6629, 0.6657, 0.5898], ["C", 0.8319, 0.0002, 0.5905], ["C", 0.6701, 0.1701, 0.5904], ["C", 0.8314, 0.5, 0.5906], ["C", 0.9979, 0.8339, 0.5912], ["C", 0.0001, 0.3341, 0.5905], ["Si", 0.1658, 0.6662, 0.5485], ["Si", 0.3338, 0.9995, 0.5476], ["Si", 0.165, 0.1663, 0.5482], ["Si", 0.3335, 0.5013, 0.5486], ["Si", 0.4999, 0.8339, 0.5484], ["Si", 0.5012, 0.3343, 0.5479], ["Si", 0.6659, 0.6667, 0.5484], ["Si", 0.8329, 0.9999, 0.5489], ["Si", 0.6682, 0.1674, 0.5488], ["Si", 0.8332, 0.4998, 0.5488], ["Si", 0.9988, 0.833, 0.5489], ["Si", 0.9997, 0.3337, 0.5488], ["C", 0.1667, 0.5, 0.5346], ["C", 0.3333, 0.8333, 0.5346], ["C", 0.1667, 1.0, 0.5346], ["C", 0.3333, 0.3333, 0.5346], ["C", 0.5, 0.6667, 0.5346], ["C", 0.5, 0.1667, 0.5346], ["C", 0.6667, 0.5, 0.5346], ["C", 0.8333, 0.8333, 0.5346], ["C", 0.6667, 1.0, 0.5346], ["C", 0.8333, 0.3333, 0.5346], ["C", 0.0, 0.6667, 0.5346], ["C", 0.0, 0.1667, 0.5346], ["Si", 0.1667, 0.5, 0.4929], ["Si", 0.3333, 0.8333, 0.4929], ["Si", 0.1667, 1.0, 0.4929], ["Si", 0.3333, 0.3333, 0.4929], ["Si", 0.5, 0.6667, 0.4929], ["Si", 0.5, 0.1667, 0.4929], ["Si", 0.6667, 0.5, 0.4929], ["Si", 0.8333, 0.8333, 0.4929], ["Si", 0.6667, 1.0, 0.4929], ["Si", 0.8333, 0.3333, 0.4929], ["Si", 0.0, 0.6667, 0.4929], ["Si", 0.0, 0.1667, 0.4929], ["C", 0.1667, 0.6667, 0.479], ["C", 0.3333, 0.0, 0.479], ["C", 0.1667, 0.1667, 0.479], ["C", 0.3333, 0.5, 0.479], ["C", 0.5, 0.8333, 0.479], ["C", 0.5, 0.3333, 0.479], ["C", 0.6667, 0.6667, 0.479], ["C", 0.8333, 0.0, 0.479], ["C", 0.6667, 0.1667, 0.479], ["C", 0.8333, 0.5, 0.479], ["C", 0.0, 0.8333, 0.479], ["C", 0.0, 0.3333, 0.479], ["Si", 0.1667, 0.6667, 0.4374], ["Si", 0.3333, 0.0, 0.4374], ["Si", 0.1667, 0.1667, 0.4374], ["Si", 0.3333, 0.5, 0.4374], ["Si", 0.5, 0.8333, 0.4374], ["Si", 0.5, 0.3333, 0.4374], ["Si", 0.6667, 0.6667, 0.4374], ["Si", 0.8333, 0.0, 0.4374], ["Si", 0.6667, 0.1667, 0.4374], ["Si", 0.8333, 0.5, 0.4374], ["Si", 0.0, 0.8333, 0.4374], ["Si", 0.0, 0.3333, 0.4374], ["C", 1.0, 0.5, 0.4236], ["C", 0.1667, 0.8333, 0.4236], ["C", 0.0, 0.0, 0.4236], ["C", 0.1667, 0.3333, 0.4236], ["C", 0.3333, 0.6667, 0.4236], ["C", 0.3333, 0.1667, 0.4236], ["C", 0.5, 0.5, 0.4236], ["C", 0.6667, 0.8333, 0.4236], ["C", 0.5, 1.0, 0.4236], ["C", 0.6667, 0.3333, 0.4236], ["C", 0.8333, 0.6667, 0.4236], ["C", 0.8333, 0.1667, 0.4236], ["Si", 1.0, 0.5, 0.3819], ["Si", 0.1667, 0.8333, 0.3819], ["Si", 0.0, 0.0, 0.3819], ["Si", 0.1667, 0.3333, 0.3819], ["Si", 0.3333, 0.6667, 0.3819], ["Si", 0.3333, 0.1667, 0.3819], ["Si", 0.5, 0.5, 0.3819], ["Si", 0.6667, 0.8333, 0.3819], ["Si", 0.5, 1.0, 0.3819], ["Si", 0.6667, 0.3333, 0.3819], ["Si", 0.8333, 0.6667, 0.3819], ["Si", 0.8333, 0.1667, 0.3819], ["C", 0.1667, 0.6667, 0.368], ["C", 0.3333, 0.0, 0.368], ["C", 0.1667, 0.1667, 0.368], ["C", 0.3333, 0.5, 0.368], ["C", 0.5, 0.8333, 0.368], ["C", 0.5, 0.3333, 0.368], ["C", 0.6667, 0.6667, 0.368], ["C", 0.8333, 0.0, 0.368], ["C", 0.6667, 0.1667, 0.368], ["C", 0.8333, 0.5, 0.368], ["C", 0.0, 0.8333, 0.368], ["C", 0.0, 0.3333, 0.368], ["H", 0.1667, 0.6667, 0.3444], ["H", 0.3333, 0.0, 0.3444], ["H", 0.1667, 0.1667, 0.3444], ["H", 0.3333, 0.5, 0.3444], ["H", 0.5, 0.8333, 0.3444], ["H", 0.5, 0.3333, 0.3444], ["H", 0.6667, 0.6667, 0.3444], ["H", 0.8333, 0.0, 0.3444], ["H", 0.6667, 0.1667, 0.3444], ["H", 0.8333, 0.5, 0.3444], ["H", 0.0, 0.8333, 0.3444], ["H", 0.0, 0.3333, 0.3444], ["Si", 0.0012, 0.5006, 0.9983], ["Si", 0.1685, 0.8323, 0.9996], ["Si", 0.0071, 0.9983, 1.0], ["Si", 0.1683, 0.3314, 0.9981], ["Si", 0.3308, 0.6633, 0.9971], ["Si", 0.338, 0.1681, 0.9991], ["Si", 0.5043, 0.506, 0.9997], ["Si", 0.6757, 0.8408, 0.9993], ["Si", 0.5013, 0.0004, 0.0076], ["Si", 0.6639, 0.3366, 0.9991], ["Si", 0.8346, 0.6683, 0.9991], ["Si", 0.8344, 0.1695, 0.0008], ["C", 0.1677, 0.6659, 0.0131], ["C", 0.334, 0.0001, 0.0142], ["C", 0.1714, 0.1676, 0.0133], ["C", 0.3337, 0.5004, 0.0128], ["C", 0.5011, 0.832, 0.0124], ["C", 0.5004, 0.3361, 0.0139], ["C", 0.6704, 0.6718, 0.0139], ["C", 0.8395, 0.0046, 0.014], ["C", 0.6668, 0.1698, 0.0142], ["C", 0.8339, 0.5, 0.0128], ["C", 0.0024, 0.8312, 0.0141], ["C", 0.0026, 0.3354, 0.0132], ["Si", 0.1662, 0.6657, 0.0548], ["Si", 0.3326, 0.0001, 0.0563], ["Si", 0.1677, 0.1676, 0.055], ["Si", 0.3327, 0.4996, 0.0547], ["Si", 0.4998, 0.8317, 0.0556], ["Si", 0.4999, 0.3343, 0.0552], ["Si", 0.6678, 0.6677, 0.0552], ["Si", 0.835, 0.0007, 0.0553], ["Si", 0.6672, 0.1681, 0.0563], ["Si", 0.8336, 0.5004, 0.0548], ["Si", 0.9999, 0.8324, 0.0554], ["Si", 0.0012, 0.3341, 0.055], ["C", 0.1667, 0.5, 0.0692], ["C", 0.3333, 0.8333, 0.0692], ["C", 0.1667, 1.0, 0.0692], ["C", 0.3333, 0.3333, 0.0692], ["C", 0.5, 0.6667, 0.0692], ["C", 0.5, 0.1667, 0.0692], ["C", 0.6667, 0.5, 0.0692], ["C", 0.8333, 0.8333, 0.0692], ["C", 0.6667, 1.0, 0.0692], ["C", 0.8333, 0.3333, 0.0692], ["C", 0.0, 0.6667, 0.0692], ["C", 0.0, 0.1667, 0.0692], ["Si", 0.1667, 0.5, 0.111], ["Si", 0.3333, 0.8333, 0.111], ["Si", 0.1667, 1.0, 0.111], ["Si", 0.3333, 0.3333, 0.111], ["Si", 0.5, 0.6667, 0.111], ["Si", 0.5, 0.1667, 0.111], ["Si", 0.6667, 0.5, 0.111], ["Si", 0.8333, 0.8333, 0.111], ["Si", 0.6667, 1.0, 0.111], ["Si", 0.8333, 0.3333, 0.111], ["Si", 0.0, 0.6667, 0.111], ["Si", 0.0, 0.1667, 0.111], ["C", 0.1667, 0.6667, 0.1249], ["C", 0.3333, 0.0, 0.1249], ["C", 0.1667, 0.1667, 0.1249], ["C", 0.3333, 0.5, 0.1249], ["C", 0.5, 0.8333, 0.1249], ["C", 0.5, 0.3333, 0.1249], ["C", 0.6667, 0.6667, 0.1249], ["C", 0.8333, 0.0, 0.1249], ["C", 0.6667, 0.1667, 0.1249], ["C", 0.8333, 0.5, 0.1249], ["C", 0.0, 0.8333, 0.1249], ["C", 0.0, 0.3333, 0.1249], ["Si", 0.1667, 0.6667, 0.1664], ["Si", 0.3333, 0.0, 0.1664], ["Si", 0.1667, 0.1667, 0.1664], ["Si", 0.3333, 0.5, 0.1664], ["Si", 0.5, 0.8333, 0.1664], ["Si", 0.5, 0.3333, 0.1664], ["Si", 0.6667, 0.6667, 0.1664], ["Si", 0.8333, 0.0, 0.1664], ["Si", 0.6667, 0.1667, 0.1664], ["Si", 0.8333, 0.5, 0.1664], ["Si", 0.0, 0.8333, 0.1664], ["Si", 0.0, 0.3333, 0.1664], ["C", 1.0, 0.5, 0.1802], ["C", 0.1667, 0.8333, 0.1802], ["C", 0.0, 0.0, 0.1802], ["C", 0.1667, 0.3333, 0.1802], ["C", 0.3333, 0.6667, 0.1802], ["C", 0.3333, 0.1667, 0.1802], ["C", 0.5, 0.5, 0.1802], ["C", 0.6667, 0.8333, 0.1802], ["C", 0.5, 1.0, 0.1802], ["C", 0.6667, 0.3333, 0.1802], ["C", 0.8333, 0.6667, 0.1802], ["C", 0.8333, 0.1667, 0.1802], ["Si", 1.0, 0.5, 0.2219], ["Si", 0.1667, 0.8333, 0.2219], ["Si", 0.0, 0.0, 0.2219], ["Si", 0.1667, 0.3333, 0.2219], ["Si", 0.3333, 0.6667, 0.2219], ["Si", 0.3333, 0.1667, 0.2219], ["Si", 0.5, 0.5, 0.2219], ["Si", 0.6667, 0.8333, 0.2219], ["Si", 0.5, 1.0, 0.2219], ["Si", 0.6667, 0.3333, 0.2219], ["Si", 0.8333, 0.6667, 0.2219], ["Si", 0.8333, 0.1667, 0.2219], ["C", 0.1667, 0.6667, 0.2358], ["C", 0.3333, 0.0, 0.2358], ["C", 0.1667, 0.1667, 0.2358], ["C", 0.3333, 0.5, 0.2358], ["C", 0.5, 0.8333, 0.2358], ["C", 0.5, 0.3333, 0.2358], ["C", 0.6667, 0.6667, 0.2358], ["C", 0.8333, 0.0, 0.2358], ["C", 0.6667, 0.1667, 0.2358], ["C", 0.8333, 0.5, 0.2358], ["C", 0.0, 0.8333, 0.2358], ["C", 0.0, 0.3333, 0.2358], ["H", 0.1667, 0.6667, 0.2594], ["H", 0.3333, 0.0, 0.2594], ["H", 0.1667, 0.1667, 0.2594], ["H", 0.3333, 0.5, 0.2594], ["H", 0.5, 0.8333, 0.2594], ["H", 0.5, 0.3333, 0.2594], ["H", 0.6667, 0.6667, 0.2594], ["H", 0.8333, 0.0, 0.2594], ["H", 0.6667, 0.1667, 0.2594], ["H", 0.8333, 0.5, 0.2594], ["H", 0.0, 0.8333, 0.2594], ["H", 0.0, 0.3333, 0.2594], ["Tb", 0.2429, 0.0424, 0.7955], ["O", 0.2222, 0.8371, 0.8143], ["Tb", 0.9783, 0.6701, 0.8054], ["O", 0.7907, 0.9228, 0.9057], ["O", 0.9324, 0.1052, 0.8568], ["O", 0.2343, 0.5238, 0.8794], ["Tb", 0.7586, 0.2437, 0.8062], ["O", 0.7641, 0.4406, 0.7894], ["O", 0.493, 0.4872, 0.6402], ["O", 0.2226, 0.9474, 0.7531], ["Tb", 0.0247, 0.195, 0.6733], ["Tb", 0.5124, 0.1888, 0.8697], ["O", 0.8881, 0.2539, 0.7054], ["O", 0.8207, 0.174, 0.9653], ["Tb", 0.4737, 0.5743, 0.8611], ["Tb", 0.0058, 0.6785, 0.6652], ["O", 0.7212, 0.191, 0.7573], ["O", 0.8613, 0.7107, 0.899], ["O", 0.8152, 0.68, 0.8338], ["Tb", 0.0095, 0.6902, 0.9316], ["O", 0.5036, 0.5471, 0.9059], ["Tb", 0.8891, 0.8742, 0.8661], ["O", 0.8353, 0.6708, 0.963], ["Tb", 0.4821, 0.101, 0.7432], ["O", 0.4091, 0.255, 0.7588], ["O", 0.5136, 0.0157, 0.6398], ["Tb", 0.466, 0.9035, 0.8097], ["O", 0.0164, 0.991, 0.9648], ["O", 0.0121, 0.3482, 0.8132], ["O", 0.0014, 0.5022, 0.9616], ["Tb", 0.7235, 0.7882, 0.8031], ["O", 0.8498, 0.6833, 0.697], ["O", 0.2127, 0.8018, 0.9053], ["O", 0.6902, 0.8592, 0.9639], ["O", 0.3483, 0.6939, 0.7031], ["O", 0.1506, 0.7897, 0.7013], ["O", 0.5546, 0.6035, 0.6966], ["Tb", 0.8389, 0.4054, 0.7379], ["O", 0.6464, 0.3684, 0.903], ["O", 0.9973, 0.504, 0.6407], ["Tb", 0.7843, 0.3044, 0.9292], ["O", 0.5968, 0.0872, 0.911], ["O", 0.1806, 0.845, 0.6394], ["O", 0.0105, 0.5757, 0.845], ["O", 0.4798, 0.0494, 0.6988], ["O", 0.9837, 0.9995, 0.6424], ["Tb", 0.3627, 0.988, 0.9313], ["O", 0.4676, 0.9547, 0.8575], ["O", 0.6594, 0.7999, 0.8534], ["O", 0.9635, 0.0035, 0.7045], ["O", 0.6509, 0.8261, 0.639], ["Tb", 0.2308, 0.7271, 0.7407], ["O", 0.4939, 0.1377, 0.8066], ["Tb", 0.7962, 0.5186, 0.8695], ["Tb", 0.2429, 0.3068, 0.7431], ["O", 0.2675, 0.5271, 0.7558], ["O", 0.1604, 0.3232, 0.9619], ["O", 0.1757, 0.3464, 0.6399], ["Tb", 0.6889, 0.0132, 0.8745], ["Tb", 0.6832, 0.1797, 0.6743], ["Tb", 0.1742, 0.4878, 0.9303], ["Tb", 0.3482, 0.5275, 0.6709], ["O", 0.003, 0.9275, 0.8097], ["Tb", 0.6865, 0.7071, 0.9323], ["Tb", 0.0011, 0.3615, 0.8661], ["Tb", 0.3569, 0.8603, 0.672], ["O", 0.7537, 0.2593, 0.8564], ["O", 0.8165, 0.6635, 0.6402], ["O", 0.6533, 0.332, 0.9634], ["O", 0.5436, 0.4031, 0.8485], ["Tb", 0.2356, 0.7317, 0.8616], ["O", 0.0005, 0.6379, 0.7553], ["O", 0.7276, 0.0104, 0.8058], ["O", 0.1814, 0.8406, 0.964], ["O", 0.3512, 0.1436, 0.9029], ["O", 0.7699, 0.8258, 0.7552], ["O", 0.6689, 0.9191, 0.7044], ["O", 0.3527, 0.1573, 0.9637], ["Tb", 0.995, 0.8421, 0.7306], ["O", 0.2545, 0.2755, 0.8071], ["O", 0.3647, 0.6784, 0.8293], ["O", 0.8401, 0.1699, 0.6415], ["Tb", 0.5327, 0.3846, 0.7995], ["O", 0.2258, 0.331, 0.6977], ["Tb", 0.5373, 0.7323, 0.732], ["Tb", 0.003, 0.1373, 0.81], ["Tb", 0.9241, 0.0847, 0.9385], ["O", 0.3225, 0.6559, 0.9615], ["O", 0.5192, 0.5827, 0.7968], ["Tb", 0.2604, 0.4903, 0.8016], ["O", 0.5182, 0.5176, 0.9642], ["O", 0.6628, 0.3329, 0.6416], ["O", 0.9524, 0.4996, 0.9028], ["O", 0.0365, 0.1542, 0.7612], ["O", 0.3312, 0.6792, 0.6398], ["O", 0.4515, 0.8704, 0.7599], ["Tb", 0.6499, 0.4901, 0.6747], ["Tb", 0.7815, 0.8392, 0.6748], ["O", 0.6757, 0.3498, 0.7062], ["Tb", 0.829, 0.0629, 0.7375], ["Tb", 0.472, 0.3445, 0.9316], ["O", 0.9771, 0.2728, 0.9114]]}, "structure_after_r2scan": {"lattice_angstrom": [[9.228, 5.328, 0.0], [-9.228, 5.328, 0.0], [0.0, 0.0, 45.384]], "sites_fractional": [["Si", 0.9981, 0.4975, 0.6049], ["Si", 0.1661, 0.8335, 0.6036], ["Si", 0.9932, 0.9966, 0.6055], ["Si", 0.1678, 0.3381, 0.604], ["Si", 0.3317, 0.6697, 0.604], ["Si", 0.3318, 0.1666, 0.5964], ["Si", 0.4978, 0.5008, 0.6044], ["Si", 0.6607, 0.832, 0.604], ["Si", 0.5047, 0.0034, 0.6041], ["Si", 0.6669, 0.3324, 0.6051], ["Si", 0.8272, 0.6652, 0.6036], ["Si", 0.834, 0.1656, 0.6048], ["C", 0.164, 0.6662, 0.59], ["C", 0.334, 0.0003, 0.59], ["C", 0.1632, 0.1656, 0.5909], ["C", 0.3336, 0.5026, 0.5901], ["C", 0.4972, 0.835, 0.5896], ["C", 0.5, 0.3339, 0.5904], ["C", 0.6631, 0.6655, 0.5897], ["C", 0.8308, 0.9988, 0.5902], ["C", 0.6689, 0.169, 0.5903], ["C", 0.8311, 0.4994, 0.5906], ["C", 0.9981, 0.8331, 0.5909], ["C", 0.9995, 0.3327, 0.5902], ["Si", 0.1656, 0.6659, 0.5487], ["Si", 0.3336, 0.9993, 0.5477], ["Si", 0.1651, 0.1661, 0.548], ["Si", 0.3336, 0.5013, 0.5486], ["Si", 0.4998, 0.8337, 0.5485], ["Si", 0.5009, 0.334, 0.5478], ["Si", 0.6657, 0.6666, 0.5485], ["Si", 0.8325, 0.9994, 0.5489], ["Si", 0.6679, 0.1671, 0.5488], ["Si", 0.8332, 0.4996, 0.5489], ["Si", 0.9988, 0.8327, 0.5489], ["Si", 0.9998, 0.3336, 0.5488], ["C", 0.1667, 0.5, 0.5346], ["C", 0.3333, 0.8333, 0.5346], ["C", 0.1667, 1.0, 0.5346], ["C", 0.3333, 0.3333, 0.5346], ["C", 0.5, 0.6667, 0.5346], ["C", 0.5, 0.1667, 0.5346], ["C", 0.6667, 0.5, 0.5346], ["C", 0.8333, 0.8333, 0.5346], ["C", 0.6667, 1.0, 0.5346], ["C", 0.8333, 0.3333, 0.5346], ["C", 0.0, 0.6667, 0.5346], ["C", 0.0, 0.1667, 0.5346], ["Si", 0.1667, 0.5, 0.4929], ["Si", 0.3333, 0.8333, 0.4929], ["Si", 0.1667, 1.0, 0.4929], ["Si", 0.3333, 0.3333, 0.4929], ["Si", 0.5, 0.6667, 0.4929], ["Si", 0.5, 0.1667, 0.4929], ["Si", 0.6667, 0.5, 0.4929], ["Si", 0.8333, 0.8333, 0.4929], ["Si", 0.6667, 1.0, 0.4929], ["Si", 0.8333, 0.3333, 0.4929], ["Si", 0.0, 0.6667, 0.4929], ["Si", 0.0, 0.1667, 0.4929], ["C", 0.1667, 0.6667, 0.479], ["C", 0.3333, 0.0, 0.479], ["C", 0.1667, 0.1667, 0.479], ["C", 0.3333, 0.5, 0.479], ["C", 0.5, 0.8333, 0.479], ["C", 0.5, 0.3333, 0.479], ["C", 0.6667, 0.6667, 0.479], ["C", 0.8333, 0.0, 0.479], ["C", 0.6667, 0.1667, 0.479], ["C", 0.8333, 0.5, 0.479], ["C", 0.0, 0.8333, 0.479], ["C", 0.0, 0.3333, 0.479], ["Si", 0.1667, 0.6667, 0.4374], ["Si", 0.3333, 0.0, 0.4374], ["Si", 0.1667, 0.1667, 0.4374], ["Si", 0.3333, 0.5, 0.4374], ["Si", 0.5, 0.8333, 0.4374], ["Si", 0.5, 0.3333, 0.4374], ["Si", 0.6667, 0.6667, 0.4374], ["Si", 0.8333, 0.0, 0.4374], ["Si", 0.6667, 0.1667, 0.4374], ["Si", 0.8333, 0.5, 0.4374], ["Si", 0.0, 0.8333, 0.4374], ["Si", 0.0, 0.3333, 0.4374], ["C", 1.0, 0.5, 0.4236], ["C", 0.1667, 0.8333, 0.4236], ["C", 0.0, 0.0, 0.4236], ["C", 0.1667, 0.3333, 0.4236], ["C", 0.3333, 0.6667, 0.4236], ["C", 0.3333, 0.1667, 0.4236], ["C", 0.5, 0.5, 0.4236], ["C", 0.6667, 0.8333, 0.4236], ["C", 0.5, 1.0, 0.4236], ["C", 0.6667, 0.3333, 0.4236], ["C", 0.8333, 0.6667, 0.4236], ["C", 0.8333, 0.1667, 0.4236], ["Si", 1.0, 0.5, 0.3819], ["Si", 0.1667, 0.8333, 0.3819], ["Si", 0.0, 0.0, 0.3819], ["Si", 0.1667, 0.3333, 0.3819], ["Si", 0.3333, 0.6667, 0.3819], ["Si", 0.3333, 0.1667, 0.3819], ["Si", 0.5, 0.5, 0.3819], ["Si", 0.6667, 0.8333, 0.3819], ["Si", 0.5, 1.0, 0.3819], ["Si", 0.6667, 0.3333, 0.3819], ["Si", 0.8333, 0.6667, 0.3819], ["Si", 0.8333, 0.1667, 0.3819], ["C", 0.1667, 0.6667, 0.368], ["C", 0.3333, 0.0, 0.368], ["C", 0.1667, 0.1667, 0.368], ["C", 0.3333, 0.5, 0.368], ["C", 0.5, 0.8333, 0.368], ["C", 0.5, 0.3333, 0.368], ["C", 0.6667, 0.6667, 0.368], ["C", 0.8333, 0.0, 0.368], ["C", 0.6667, 0.1667, 0.368], ["C", 0.8333, 0.5, 0.368], ["C", 0.0, 0.8333, 0.368], ["C", 0.0, 0.3333, 0.368], ["H", 0.1667, 0.6667, 0.3444], ["H", 0.3333, 0.0, 0.3444], ["H", 0.1667, 0.1667, 0.3444], ["H", 0.3333, 0.5, 0.3444], ["H", 0.5, 0.8333, 0.3444], ["H", 0.5, 0.3333, 0.3444], ["H", 0.6667, 0.6667, 0.3444], ["H", 0.8333, 0.0, 0.3444], ["H", 0.6667, 0.1667, 0.3444], ["H", 0.8333, 0.5, 0.3444], ["H", 0.0, 0.8333, 0.3444], ["H", 0.0, 0.3333, 0.3444], ["Si", 0.9999, 0.4981, 0.9984], ["Si", 0.1661, 0.8293, 0.9997], ["Si", 0.0064, 0.9972, 0.9998], ["Si", 0.1684, 0.3301, 0.9984], ["Si", 0.3298, 0.6619, 0.9973], ["Si", 0.3363, 0.1643, 0.9995], ["Si", 0.5024, 0.5028, 0.0], ["Si", 0.6739, 0.8383, 0.9993], ["Si", 0.501, 0.999, 0.0086], ["Si", 0.6625, 0.3346, 0.9993], ["Si", 0.8333, 0.6664, 0.9993], ["Si", 0.8327, 0.1675, 0.0012], ["C", 0.1663, 0.6639, 0.0131], ["C", 0.3326, 0.9968, 0.0144], ["C", 0.1705, 0.1658, 0.0134], ["C", 0.3333, 0.4993, 0.013], ["C", 0.5004, 0.8305, 0.0125], ["C", 0.499, 0.3335, 0.014], ["C", 0.6689, 0.6695, 0.0138], ["C", 0.8382, 0.0026, 0.0139], ["C", 0.666, 0.1686, 0.0145], ["C", 0.8331, 0.4984, 0.0127], ["C", 0.001, 0.83, 0.0141], ["C", 0.0018, 0.3335, 0.0132], ["Si", 0.1657, 0.6651, 0.0548], ["Si", 0.3323, 0.9994, 0.0564], ["Si", 0.1677, 0.1673, 0.0549], ["Si", 0.3325, 0.4994, 0.0546], ["Si", 0.4996, 0.8315, 0.0558], ["Si", 0.4995, 0.3339, 0.0552], ["Si", 0.6677, 0.6674, 0.0551], ["Si", 0.8351, 0.0003, 0.0552], ["Si", 0.6669, 0.1679, 0.0565], ["Si", 0.8334, 0.5001, 0.0547], ["Si", 0.9996, 0.832, 0.0552], ["Si", 0.0012, 0.3338, 0.0549], ["C", 0.1667, 0.5, 0.0692], ["C", 0.3333, 0.8333, 0.0692], ["C", 0.1667, 1.0, 0.0692], ["C", 0.3333, 0.3333, 0.0692], ["C", 0.5, 0.6667, 0.0692], ["C", 0.5, 0.1667, 0.0692], ["C", 0.6667, 0.5, 0.0692], ["C", 0.8333, 0.8333, 0.0692], ["C", 0.6667, 1.0, 0.0692], ["C", 0.8333, 0.3333, 0.0692], ["C", 0.0, 0.6667, 0.0692], ["C", 0.0, 0.1667, 0.0692], ["Si", 0.1667, 0.5, 0.111], ["Si", 0.3333, 0.8333, 0.111], ["Si", 0.1667, 1.0, 0.111], ["Si", 0.3333, 0.3333, 0.111], ["Si", 0.5, 0.6667, 0.111], ["Si", 0.5, 0.1667, 0.111], ["Si", 0.6667, 0.5, 0.111], ["Si", 0.8333, 0.8333, 0.111], ["Si", 0.6667, 1.0, 0.111], ["Si", 0.8333, 0.3333, 0.111], ["Si", 0.0, 0.6667, 0.111], ["Si", 0.0, 0.1667, 0.111], ["C", 0.1667, 0.6667, 0.1249], ["C", 0.3333, 0.0, 0.1249], ["C", 0.1667, 0.1667, 0.1249], ["C", 0.3333, 0.5, 0.1249], ["C", 0.5, 0.8333, 0.1249], ["C", 0.5, 0.3333, 0.1249], ["C", 0.6667, 0.6667, 0.1249], ["C", 0.8333, 0.0, 0.1249], ["C", 0.6667, 0.1667, 0.1249], ["C", 0.8333, 0.5, 0.1249], ["C", 0.0, 0.8333, 0.1249], ["C", 0.0, 0.3333, 0.1249], ["Si", 0.1667, 0.6667, 0.1664], ["Si", 0.3333, 0.0, 0.1664], ["Si", 0.1667, 0.1667, 0.1664], ["Si", 0.3333, 0.5, 0.1664], ["Si", 0.5, 0.8333, 0.1664], ["Si", 0.5, 0.3333, 0.1664], ["Si", 0.6667, 0.6667, 0.1664], ["Si", 0.8333, 0.0, 0.1664], ["Si", 0.6667, 0.1667, 0.1664], ["Si", 0.8333, 0.5, 0.1664], ["Si", 0.0, 0.8333, 0.1664], ["Si", 0.0, 0.3333, 0.1664], ["C", 1.0, 0.5, 0.1802], ["C", 0.1667, 0.8333, 0.1802], ["C", 0.0, 0.0, 0.1802], ["C", 0.1667, 0.3333, 0.1802], ["C", 0.3333, 0.6667, 0.1802], ["C", 0.3333, 0.1667, 0.1802], ["C", 0.5, 0.5, 0.1802], ["C", 0.6667, 0.8333, 0.1802], ["C", 0.5, 1.0, 0.1802], ["C", 0.6667, 0.3333, 0.1802], ["C", 0.8333, 0.6667, 0.1802], ["C", 0.8333, 0.1667, 0.1802], ["Si", 1.0, 0.5, 0.2219], ["Si", 0.1667, 0.8333, 0.2219], ["Si", 0.0, 0.0, 0.2219], ["Si", 0.1667, 0.3333, 0.2219], ["Si", 0.3333, 0.6667, 0.2219], ["Si", 0.3333, 0.1667, 0.2219], ["Si", 0.5, 0.5, 0.2219], ["Si", 0.6667, 0.8333, 0.2219], ["Si", 0.5, 1.0, 0.2219], ["Si", 0.6667, 0.3333, 0.2219], ["Si", 0.8333, 0.6667, 0.2219], ["Si", 0.8333, 0.1667, 0.2219], ["C", 0.1667, 0.6667, 0.2358], ["C", 0.3333, 0.0, 0.2358], ["C", 0.1667, 0.1667, 0.2358], ["C", 0.3333, 0.5, 0.2358], ["C", 0.5, 0.8333, 0.2358], ["C", 0.5, 0.3333, 0.2358], ["C", 0.6667, 0.6667, 0.2358], ["C", 0.8333, 0.0, 0.2358], ["C", 0.6667, 0.1667, 0.2358], ["C", 0.8333, 0.5, 0.2358], ["C", 0.0, 0.8333, 0.2358], ["C", 0.0, 0.3333, 0.2358], ["H", 0.1667, 0.6667, 0.2594], ["H", 0.3333, 0.0, 0.2594], ["H", 0.1667, 0.1667, 0.2594], ["H", 0.3333, 0.5, 0.2594], ["H", 0.5, 0.8333, 0.2594], ["H", 0.5, 0.3333, 0.2594], ["H", 0.6667, 0.6667, 0.2594], ["H", 0.8333, 0.0, 0.2594], ["H", 0.6667, 0.1667, 0.2594], ["H", 0.8333, 0.5, 0.2594], ["H", 0.0, 0.8333, 0.2594], ["H", 0.0, 0.3333, 0.2594], ["Tb", 0.2413, 0.0355, 0.7956], ["O", 0.219, 0.8241, 0.8143], ["Tb", 0.975, 0.6651, 0.8048], ["O", 0.7769, 0.9048, 0.9052], ["O", 0.923, 0.0919, 0.8571], ["O", 0.2267, 0.5095, 0.8785], ["Tb", 0.7535, 0.2311, 0.8063], ["O", 0.7573, 0.4251, 0.788], ["O", 0.496, 0.4902, 0.6403], ["O", 0.2216, 0.9324, 0.754], ["Tb", 0.021, 0.1898, 0.6725], ["Tb", 0.5027, 0.1752, 0.8691], ["O", 0.8833, 0.2391, 0.7052], ["O", 0.8137, 0.169, 0.9658], ["Tb", 0.4588, 0.554, 0.8621], ["Tb", 0.0048, 0.6714, 0.6652], ["O", 0.7194, 0.1758, 0.7574], ["O", 0.8506, 0.6949, 0.8984], ["O", 0.7958, 0.6582, 0.8315], ["Tb", 0.0033, 0.68, 0.9316], ["O", 0.4831, 0.5317, 0.9074], ["Tb", 0.8772, 0.8579, 0.865], ["O", 0.8321, 0.6673, 0.9631], ["Tb", 0.4798, 0.0829, 0.7443], ["O", 0.4021, 0.2359, 0.7595], ["O", 0.5092, 0.0145, 0.6397], ["Tb", 0.4596, 0.889, 0.81], ["O", 0.0154, 0.9907, 0.9645], ["O", 0.0018, 0.33, 0.8129], ["O", 0.9994, 0.4973, 0.9615], ["Tb", 0.706, 0.7677, 0.8026], ["O", 0.8463, 0.6825, 0.6968], ["O", 0.2093, 0.7839, 0.9058], ["O", 0.6873, 0.855, 0.9638], ["O", 0.3509, 0.6854, 0.7035], ["O", 0.1509, 0.7816, 0.7014], ["O", 0.5239, 0.5531, 0.7018], ["Tb", 0.841, 0.3937, 0.7382], ["O", 0.6356, 0.3565, 0.9027], ["O", 0.9946, 0.496, 0.6406], ["Tb", 0.7786, 0.2958, 0.9293], ["O", 0.5943, 0.0764, 0.9116], ["O", 0.1779, 0.8415, 0.6396], ["O", 0.0024, 0.562, 0.8439], ["O", 0.4864, 0.0413, 0.6996], ["O", 0.9853, 0.9983, 0.6414], ["Tb", 0.3594, 0.9731, 0.9316], ["O", 0.4573, 0.9391, 0.8582], ["O", 0.6474, 0.7819, 0.8533], ["O", 0.9668, 0.0004, 0.7036], ["O", 0.6482, 0.8246, 0.6391], ["Tb", 0.2267, 0.7139, 0.7408], ["O", 0.4889, 0.1245, 0.8071], ["Tb", 0.7877, 0.5033, 0.8686], ["Tb", 0.2408, 0.2958, 0.7424], ["O", 0.2346, 0.5024, 0.7553], ["O", 0.165, 0.3243, 0.9623], ["O", 0.1757, 0.3414, 0.6395], ["Tb", 0.6815, 0.0005, 0.8744], ["Tb", 0.6824, 0.1793, 0.6731], ["Tb", 0.1744, 0.4831, 0.9307], ["Tb", 0.3438, 0.517, 0.6712], ["O", 0.0044, 0.9144, 0.8143], ["Tb", 0.6759, 0.6935, 0.9326], ["Tb", 0.9934, 0.345, 0.8665], ["Tb", 0.3568, 0.8527, 0.6721], ["O", 0.7452, 0.2475, 0.8567], ["O", 0.8189, 0.6652, 0.6401], ["O", 0.6499, 0.3276, 0.9635], ["O", 0.5307, 0.3895, 0.8476], ["Tb", 0.2291, 0.7169, 0.8612], ["O", 0.9944, 0.6283, 0.7551], ["O", 0.7222, 0.9959, 0.806], ["O", 0.1758, 0.8339, 0.964], ["O", 0.3437, 0.1265, 0.9031], ["O", 0.7812, 0.8166, 0.7563], ["O", 0.6695, 0.8907, 0.7056], ["O", 0.3502, 0.1467, 0.9643], ["Tb", 0.993, 0.8374, 0.7316], ["O", 0.2481, 0.2664, 0.8075], ["O", 0.3635, 0.6631, 0.8288], ["O", 0.8377, 0.1656, 0.6409], ["Tb", 0.5301, 0.3767, 0.798], ["O", 0.2157, 0.3209, 0.6977], ["Tb", 0.5341, 0.7072, 0.7339], ["Tb", 0.9942, 0.1183, 0.8098], ["Tb", 0.9035, 0.0659, 0.9389], ["O", 0.3234, 0.6576, 0.9616], ["O", 0.5093, 0.5703, 0.7875], ["Tb", 0.2453, 0.4732, 0.8012], ["O", 0.5152, 0.5102, 0.9645], ["O", 0.66, 0.3314, 0.6412], ["O", 0.9463, 0.4882, 0.9019], ["O", 0.0398, 0.1233, 0.7609], ["O", 0.3292, 0.6742, 0.6398], ["O", 0.4494, 0.8544, 0.7604], ["Tb", 0.6497, 0.4882, 0.6753], ["Tb", 0.7951, 0.8415, 0.6726], ["O", 0.6867, 0.3491, 0.705], ["Tb", 0.8265, 0.0472, 0.7369], ["Tb", 0.462, 0.3306, 0.9325], ["O", 0.9701, 0.2605, 0.912]]}, "definitions": "The barrier for holes is the channel's valence edge less the insulator's, and that for electrons is the insulator's conduction edge less the channel's. By our own rule, the glass's valence edge passes over one filled level for every 20 anions, which in oxides usually puts it 0.2 to 0.7 eV under the highest, and with nitrogen can put it further. Its conduction edge passes over up to as many empty levels that are spread over fewer than ten atoms.", "notes_on_the_results": {"caveats": ["Half or more of this design's stacks partly crystallised, so its mean barriers aren't those of a wholly amorphous insulator."]}, "run_times": ["r²SCAN and HSE06 on the channel's crystal in our DFT code (8 atoms): 8 s on 16 vCPUs (Intel Xeon).", "melt, quench and vibrations of the glass with PET-MAD, 6 runs (95 atoms): 2,027 to 2,539 s each on 4 vCPUs (AMD EPYC).", "r²SCAN relaxation of the glass in our DFT code, 6 runs (95 atoms): 109 to 561 s each on 16 vCPUs (AMD EPYC, Intel Xeon).", "levels of the glass in our DFT code, once with HSE06 and twice with dielectric-dependent PBE0, 6 runs (95 atoms): 208 to 405 s each on 16 vCPUs (AMD EPYC).", "melt and quench of the insulator on the channel with PET-MAD, 10 runs (270 atoms): 824 to 5,492 s each on 16 vCPUs (AMD EPYC, Intel Xeon).", "r²SCAN relaxation of the stack in our DFT code, 10 runs (366 atoms): 248 to 428 s each on 16 vCPUs (AMD EPYC, Intel Xeon)."]}